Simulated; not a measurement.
{"series": "Core levels after adsorption of compounds of Hf on Si₀.₅Ge₀.₅(100)-(2×1), with one H on each dimer atom", "what_changes": "the ligands", "about": "These values are gathered from the members' own records, and the series may have further members that aren't given here. A pair of members is compared in the methods that have both. The methods disagree on it if two put it in opposite orders, each by more than any stated margin, and it's otherwise too close to tell if one is within that margin. Signs are counted likewise. A percentage is null where the mean size is within the margin. Agreement between methods doesn't show that they're right.", "quantities": [{"quantity": "Hf 4f7/2 binding energy from the clean face's vacuum level, in eV", "methods_and_checks": ["Plane-wave PAW DFT in VASP 6.6.1, as the difference of total energies with and without a core hole, corrected on a surface for the hole's periodic images. Each functional takes the same structure, which r²SCAN+rVV10 in our DFT code relaxed, mostly from a learned potential's proposal. Each element's binding energies are tied to one measured line, so the functionals' agreement on their size shows little, and it's their changes between members that test them. The runs have a frozen core, and on our test molecules r²SCAN's 2p shifts of Al, Si, P and S were on average 6 to 7% larger than all-electron PySCF's, by up to 0.6 eV, and some metals' were off by as large a share or more. A small shift whose initial- and final-state parts nearly cancel can be off by a larger one. A member with unlike atoms of an element gives the sort that its note names. Unless the quantity names an element, that atom can be of another element from one member to the next, as the one that binds comes first. Outside metals each face has its own zero, its vacuum level, so a change of binding energy between faces includes that of their potentials, and spectra wouldn't show it as it stands. Members can differ in their site and coverage, and their own records have the known errors."], "members": [{"member": "HfCl4", "note": "4f7/2 of Hf in HfCl4, bonded to 4 Cl and H; its own record has a doubt; its sort is unchecked against measurements. Its energy was slow to settle, probably as electrons drifted into a level that the hole pulls down, so every functional's value may include some or all of that transfer.", "HSE06": 22.35, "PBEsol": 21.91}, {"member": "HfBr4", "note": "4f7/2 of Hf in HfBr4, bonded to H and 4 Br; its own record has a doubt; its sort is unchecked against measurements. Its energy was slow to settle, probably as electrons drifted into a level that the hole pulls down, so every functional's value may include some or all of that transfer.", "r²SCAN": 22.12, "HSE06": 22.13, "PBEsol": 21.7}]}, {"quantity": "shift of the named atom's line from the free molecule's, in eV", "methods_and_checks": ["Plane-wave PAW DFT in VASP 6.6.1, as the difference of total energies with and without a core hole, corrected on a surface for the hole's periodic images. Each functional takes the same structure, which r²SCAN+rVV10 in our DFT code relaxed, mostly from a learned potential's proposal. Each element's binding energies are tied to one measured line, so the functionals' agreement on their size shows little, and it's their changes between members that test them. The runs have a frozen core, and on our test molecules r²SCAN's 2p shifts of Al, Si, P and S were on average 6 to 7% larger than all-electron PySCF's, by up to 0.6 eV, and some metals' were off by as large a share or more. A small shift whose initial- and final-state parts nearly cancel can be off by a larger one. A member with unlike atoms of an element gives the sort that its note names. Unless the quantity names an element, that atom can be of another element from one member to the next, as the one that binds comes first. Outside metals each face has its own zero, its vacuum level, so a change of binding energy between faces includes that of their potentials, and spectra wouldn't show it as it stands. Members can differ in their site and coverage, and their own records have the known errors."], "members": [{"member": "HfCl4", "note": "4f7/2 of Hf in HfCl4, bonded to 4 Cl and H; counted from free HfCl4's Hf bonded to 4 Cl; its own record has a doubt; its sort is unchecked against measurements. Its energy was slow to settle, probably as electrons drifted into a level that the hole pulls down, so every functional's value may include some or all of that transfer.", "HSE06": -1.92, "PBEsol": -1.98}, {"member": "HfBr4", "note": "4f7/2 of Hf in HfBr4, bonded to H and 4 Br; counted from free HfBr4's Hf bonded to 4 Br; its own record has a doubt; its sort is unchecked against measurements. Its energy was slow to settle, probably as electrons drifted into a level that the hole pulls down, so every functional's value may include some or all of that transfer.", "r²SCAN": -1.76, "HSE06": -1.75, "PBEsol": -1.8}]}]}